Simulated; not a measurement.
{"formula": "NdSb", "space_group": "P4/mmm", "property": "orbital make-up of the electronic states", "method": {"name": "r²SCAN+rVV10, with Löwdin's projections of the states", "program": "our DFT code", "known_error": "In our tests on 61 crystals, our DFT code and VASP agreed within 0.05 eV on a centre and 1 point on a share nine times in ten, but another choice of orbitals often changes a share by 10 to 60% of itself, and typically moves a centre by 0.1 eV, or by 0.3 for an early metal's d and 0.7 for a metal's p."}, "notes": ["Our DFT code projects the states on free atoms' orbitals, made orthogonal by Löwdin's method, and our own script averages over energy, so counts and shares are approximate.", "A shell's centre is the mean energy of the middle 80% of its filled states, over all its element's atoms, and its marks are the means around their 10% and 90% points. Its count includes its share of the bonds, so a formally empty shell has one too.", "Energies are from the Fermi level, and states are counted down to −17 eV. A shell may have gaps between its marks, so its centre is a mean and needn't be a level. Weight in a distant band can pull a mark far out, and the centre too.", "Densities of states are of both spins, and are converged to about 5%, except beside narrow peaks and in dips. Those at the Fermi level are averaged over about 0.1 eV, so beside a steep edge they take in its tail.", "The rest of the states lies in shells that aren't named, such as most elements' outer s, or in no orbital, as between the atoms. Most metals' empty p shells aren't projected on, so their neighbours' counts and shares take in part of that weight.", "The d shell of Nd is wide enough to take in part of the neighbours' states, so its weight in the filled states and at the Fermi level can be too high.", "These states are calculated without spin–orbit coupling, which would split Sb 5p.", "The remaining notes are on the crystal's structure and ground state.", "Nd is calculated as trivalent, with its 4f electrons held in the core, so their moment and levels are left out. Its PAW file is pslibrary's, regenerated with an added f projector that was set by agreement with VASP.", "The ground state's values with spin–orbit coupling are our DFT code's without it, plus the changes that VASP finds in r²SCAN, since our DFT code can't add it with our PAW files that hold 4f electrons in the core."], "structure": {"cell": {"a": 4.11, "c": 3.38}, "sites": [["Nd", "1a", 0, 0, 0], ["Sb", "1d", 0.5, 0.5, 0.5]], "relaxed_in": "r²SCAN+rVV10", "starting_structure": "a calculated one from the Materials Project"}, "values": {"filled_shells": {"Nd 5d": {"electrons_per_atom": 2.2, "centre_eV": -2.28, "lower_mark_eV": null, "upper_mark_eV": -0.4}, "Sb 5s": {"electrons_per_atom": 1.6, "centre_eV": -9.41, "lower_mark_eV": -10.3, "upper_mark_eV": -6.4}, "Sb 5p": {"electrons_per_atom": 3.6, "centre_eV": -2.68, "lower_mark_eV": -4.3, "upper_mark_eV": -0.9}}, "states_at_the_fermi_level_per_eV_per_atom": 0.3, "mean_states_per_eV_per_atom_in_ranges_from_the_fermi_level": {"−1.5 to 0 eV": 0.59, "−0.3 to 0 eV": 0.36, "0 to 0.3 eV": 0.25, "0 to 1.5 eV": 0.63}, "shares_at_the_fermi_level_percent": {"Nd 5d": 63, "Sb 5p": 27, "Sb 5s": 2, "the rest": 8}, "states_at_the_fermi_level_per_eV_per_atom_of_its_element": {"Nd 5d": 0.38, "Sb 5s": 0.011, "Sb 5p": 0.16}}, "ground_state": {"method": "r²SCAN+rVV10", "program": "our DFT code", "energy_above_hull_meV_per_atom": 327, "magnetic_order_without_4f_moments": "none"}, "notes_on_the_results": {"notes": ["Part of Nd 5d lies far down, among the s bands, which pull its lower mark down to −7.2 eV, so that isn't given as a value.", "Within 1.5 eV of the Fermi level the density of states, per eV and atom and averaged over about 0.1 eV, is highest (0.93) at +0.70 eV. Within 1.5 eV of the Fermi level it is lowest (0.22) at +0.05 eV.", "The remaining notes are on the crystal's structure and ground state.", "The crystal lies 327 meV per atom above another structure of this formula, a measured one (COD 1537614) in space group Fm-3m."]}, "run_times": {"this_property": ["Our DFT code, r²SCAN+rVV10 single point with density of states (2 atoms, 891 k-points, 4,864-point k-mesh for the density of states): 11 s on 4 vCPUs (AMD EPYC)."]}}